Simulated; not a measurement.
{"formula": "Li3Bi2PuSe6", "space_group": "C2/m", "property": "magnetic ground state among collinear orders", "method": {"name": "r²SCAN", "program": "dft", "known_error": "On compounds of Ce, Yb and the actinides in our tests, it told rightly whether a magnet has a net moment or is an antiferromagnet in 29 of 41, and gave moments to 30 of 43 that have no magnetic order."}, "notes": ["The moments are spins alone, and a site's is that within a sphere whose radius is about 0.4 of its atom's shortest bond.", "The values with spin–orbit coupling rest on a further run, with no atom moved and the spins started along c. All the others leave it out. A small change in an actinide's spin doesn't show that the coupling matters little.", "A partly filled 5f shell has several states in r²SCAN, and a calculation can end in one that is up to 0.1 eV per atom above the lowest, with another gap and another ranking of the magnetic orders.", "The moments on plutonium are the spins alone, without the orbital moment, which opposes the spin and is usually as large or larger. The real moments on plutonium, and their order, may be quite different, or they may vanish. With five 5f electrons plutonium's real moment is about 1 μB at most, and with six it is zero, so a larger spin here doesn't mean a larger real moment.", "r²SCAN puts the filled 5f levels of plutonium too high and the empty ones too low, so the real gap may be much wider than r²SCAN's.", "The ground state's band edges weren't searched for again with spin–orbit coupling, so its gap with that may be too wide. The ground state's two gaps alone don't show whether spin–orbit coupling has inverted the bands.", "With spin–orbit coupling a gap in r²SCAN is usually too narrow, unless the bands are inverted, so it needn't be nearer the real one than the gap without."], "caution": "Some of these results are doubtful; see the notes after them.", "values": {"magnetic_order": "antiferromagnetic", "kind_of_order_is_decided_in_this_method": true, "net_moment_μB_per_formula_unit": 0.0, "site_moments_μB": {"Pu": [4.84, -4.84]}, "with_spin_orbit": {"sizes_of_spin_moments_μB": {"Pu": 4.65}}, "without_it_on_the_same_k_points": {"sizes_of_spin_moments_μB": {"Pu": 4.84}}, "list_of_orders": [{"order": "spins opposed in all of the Pu–Pu pairs at 6.99 Å, none at 7.16 Å and all at 7.17 Å", "energy_meV_per_magnetic_atom": -1.0}, {"order": "spins opposed in none of the Pu–Pu pairs at 6.99 Å, none at 7.16 Å and all at 7.17 Å", "energy_meV_per_magnetic_atom": -0.5}, {"order": "parallel spins", "energy_meV_per_magnetic_atom": 0}, {"order": "spins opposed in none of the Pu–Pu pairs at 6.99 Å, none at 7.16 Å and half at 7.17 Å", "energy_meV_per_magnetic_atom": 0.0}, {"order": "the ground state's order (spins opposed in all of the Pu–Pu pairs at 6.99 Å, all at 7.16 Å and half at 7.17 Å)", "energy_meV_per_magnetic_atom": 3.9}]}, "structure": {"cell": {"a": 7.165, "b": 12.428, "c": 6.999, "beta": 109.74}, "sites": [["Li", "2a", 0, 0, 0], ["Li", "4g", 0, 0.3198, 0], ["Bi", "4h", 0, 0.1651, 0.5], ["Pu", "2d", 0, 0.5, 0.5], ["Se", "4i", 0.2531, 0, 0.7601], ["Se", "8j", 0.2474, 0.1664, 0.2396]], "relaxed_in": "r²SCAN", "starting_structure": "a calculated one from the Alexandria database"}, "ground_state": {"method": "r²SCAN", "program": "dft", "energy_above_hull_meV_per_atom": 0}, "notes_on_the_results": {"notes": ["By their coarse meshes of k-points, the list's energies can be several meV off.", "Spins are opposed in all of the Pu–Pu pairs at 7.00 Å and in 2/3 at 7.17 Å. The spins form alternating (1 1 −1) layers, 5.2 Å apart. With its spins parallel, the net moment is 5.00 μB per formula unit, which counts the spin outside the spheres too.", "This is the lowest state found from seven collinear starts. The list's distances and energies, per Pu, are from rougher runs with fewer k-points, on the structure relaxed from parallel spins. With the two compared states relaxed and with the full k-points, this state lies 2.3 meV per Pu below parallel spins. The order that is lowest in the list ends 1.3 meV per Pu above this one. The list leaves out further states, from +4.9 up.", "In its magnetic order, a distortion shifts atoms by up to 0.01 Å, which is averaged out in the structure that is given."]}}